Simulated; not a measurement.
{"formula": "FeRh2Ir9", "space_group": "P4/mmm", "property": "altermagnetism and spin splitting", "method": {"name": "r²SCAN", "program": "dft", "known_error": "Its classing of a given order agreed with a second analysis for all 137 antiferromagnets in our tests, so it is as sure as the calculated order and structure."}, "notes": ["In the calculated order, spins are opposed in half of the Fe–Fe pairs at 3.82 Å and in all at 5.41 Å. The real crystal's pattern can be another.", "The values leave out spin–orbit coupling.", "The remaining notes are on the crystal's structure and ground state.", "r²SCAN puts the magnetic metals Cr, Fe and Co too low in energy beside many of their compounds, so one that has been made can seem unstable, most of all where that element is among its competing phases.", "r²SCAN can give a metal moments that are too large, or that the real one lacks, and can choose the wrong order."], "values": {"is_altermagnet": false, "largest_spin_moment_within_a_sphere_μB": 3.19}, "structure": {"cell": {"a": 3.824, "c": 11.469}, "sites": [["Fe", "1a", 0, 0, 0], ["Rh", "2g", 0, 0, 0.3337], ["Ir", "1c", 0.5, 0.5, 0], ["Ir", "2e", 0, 0.5, 0.5], ["Ir", "2h", 0.5, 0.5, 0.3326], ["Ir", "4i", 0, 0.5, 0.165]], "relaxed_in": "r²SCAN", "starting_structure": "a calculated one from the Alexandria database"}, "ground_state": {"method": "r²SCAN", "program": "dft", "energy_above_hull_meV_per_atom": 22, "magnetic_order": "antiferromagnetic"}, "notes_on_the_results": {"notes": ["It isn't an altermagnet, since a translation takes one spin's atoms to the other's, which makes the two spins' bands the same at every k-point. None of the orders that were searched is one."]}}